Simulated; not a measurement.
{"formula": "KScW2O8", "space_group": "C2/c", "property": "electric field gradients and quadrupole couplings", "method": {"name": "r²SCAN", "program": "dft", "known_error": "In our tests on 74 crystals, 83 quadrupole couplings of various elements lay typically 10% from the measured ones, and within 25% four times in five, though small ones can be far off."}, "notes": ["The gradients are for atoms at rest. Vzz is the tensor's principal value of largest size. A coupling is the size of eQVzz/h, for the isotope's tabulated quadrupole moment Q (Stone, IAEA, INDC(NDS)-0833, 2021). A site's number counts its element's sites in the structure's order.", "Spin–orbit coupling is left out, which can move the gradients at and beside W. In our tests it moved some heavy elements' by next to nothing, and Bi's in Bi₂Se₃ by over half.", "We haven't compared a gradient at W with measurement, so the known error doesn't cover it.", "The remaining notes are on the crystal's structure and ground state.", "In a wide-gap oxide of Ti, V, Nb, Ta, Mo or W, the gap in r²SCAN is typically 0 to 15% below the measured edge of absorption, by our tests."], "caution": "Some of these results are doubtful; see the notes after them.", "values": {"sites": {"K": {"Vzz_1e21_V_per_m2": -0.24, "asymmetry": 0.96, "isotope": "39K", "quadrupole_coupling_size_MHz": 0.345, "highest_NQR_line_MHz": 0.198}, "Sc": {"Vzz_1e21_V_per_m2": 3.95, "asymmetry": 0.44, "Vzz_axis": "at 50° to its shortest bond (to O)", "isotope": "45Sc", "quadrupole_coupling_size_MHz": 21.0, "highest_NQR_line_MHz": 4.42}, "W": {"Vzz_1e21_V_per_m2": 23.2, "asymmetry": 0.71}, "O1": {"Vzz_1e21_V_per_m2": -2.91, "asymmetry": 0.13, "isotope": "17O", "quadrupole_coupling_size_MHz": 1.8, "highest_NQR_line_MHz": 0.539}, "O2": {"Vzz_1e21_V_per_m2": -1.41, "asymmetry": 0.89, "isotope": "17O", "quadrupole_coupling_size_MHz": 0.871, "highest_NQR_line_MHz": 0.235}, "O3": {"Vzz_1e21_V_per_m2": -3.26, "asymmetry": 0.75, "isotope": "17O", "quadrupole_coupling_size_MHz": 2.02, "highest_NQR_line_MHz": 0.556}, "O4": {"Vzz_1e21_V_per_m2": 3.11, "asymmetry": 0.39, "isotope": "17O", "quadrupole_coupling_size_MHz": 1.93, "highest_NQR_line_MHz": 0.562}}}, "structure": {"cell": {"a": 10.669, "b": 9.993, "c": 7.37, "beta": 130.92}, "sites": [["K", "4e", 0, 0.2004, 0.25], ["Sc", "4e", 0, 0.7756, 0.25], ["W", "8f", 0.1992, 0.5001, 0.73], ["O", "8f", 0.0151, 0.3864, 0.9548], ["O", "8f", 0.131, 0.0959, 0.6985], ["O", "8f", 0.2019, 0.1536, 0.1083], ["O", "8f", 0.1914, 0.4237, 0.4437]], "relaxed_in": "r²SCAN", "starting_structure": "a calculated one from the Materials Project"}, "ground_state": {"method": "r²SCAN", "program": "dft", "energy_above_hull_meV_per_atom": 0, "magnetic_order": "none"}, "notes_on_the_results": {"notes": ["Where the asymmetry is near 1, Vzz's sign and axis say little.", "The remaining notes are on the crystal's structure and ground state.", "Learned potentials relaxed some other structures of this formula and put them higher, and DFT didn't calculate them, so one may still be lower."]}, "run_times": {"this_property": ["r²SCAN single point with electric field gradients (24 atoms, 5×5×5 k-mesh): 10 s on 16 vCPUs (Intel Xeon)."]}}